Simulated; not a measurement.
{"material": "amorphous Al₇₃Y₁₇Sc₁₀ oxynitride with 36% N", "family": "amorphous high-κ oxides", "design": {"base": "Al", "second": "Y", "second_percent": 17, "third": "Sc", "third_percent": 10, "fourth": null, "fourth_percent": 0, "nitrogen": 36}, "nominal_atomic_percent": {"Al": 32.14, "N": 20.15, "O": 35.82, "Sc": 4.4, "Y": 7.49}, "method": "One cell of this glass, which learned potentials quenched from the melt and DFT then relaxed. One cell's values scatter about the glass's. Springs kept the hot anions from pairing. So fast a quench leaves more disorder than a real glass has, and the composition may really crystallise or unmix. VASP then calculated the cells in r²SCAN+rVV10 at one k-point, without spin. A cell counts as relaxed if no force is over 0.15 eV/Å. A learned potential proposes how the ions follow a strain or a field, and directions in which it slides are pinned. That can leave one cell's modulus a fifth too high. The moduli are Voigt's averages, an upper bound. Neighbours are counted within 1.32 times the cation's usual distance to its three nearest anions, and their means are over the cations. The mean bond length averages each kind of bond's median. The formation energy is from the elements' crystals and molecules, whose runs had their own cutoff and k-meshes, with no correction. The electrons' responses are plain r²SCAN's. The spectrum is of independent electrons on a finer mesh, with the empty bands raised by HSE06's shift. Tauc's line is fitted where α is 30,000 to 200,000 per cm, and no gap is given where it ends well below the cells' lowest transitions. The index is at 633 nm, from ε∞ in a finite field, with that spectrum's dispersion.", "check_against_measurements": {"summary": "Against measurements on dense films and bulk glasses of oxides and oxynitrides, this method's mean error, and its root-mean-square error in a change, were: density 1% low and 5% (45 cases); Young's modulus 18% low and 21% (29 cases); index 1% high and 3% (34 cases); dielectric constant κ 3% low and 37% (76 cases); Tauc gap 13% low and 23% (31 cases, and 1 with no value). Over amorphous materials of all sorts, they were 1% high and 2% for 50 bond lengths, and 1% high and 13% for 53 coordination numbers. No formation energy or thermal conductivity was compared.", "properties": {"density": {"bar": "met", "least_change_taken_as_resolved": "12%"}, "Young's modulus": {"bar": "missed, with an error in a change of 21% (23% among films), against a bar of 11% and 64% for predicting no change", "least_change_taken_as_resolved": "26%"}, "refractive index": {"bar": "missed, with an error in a change of 4.1% among films, against a bar of 3.5% and 19% for predicting no change", "least_change_taken_as_resolved": "7%"}, "dielectric constant κ": {"bar": "missed, with an error in a change of 37% (45% among films), against a bar of 15% and 90% for predicting no change", "least_change_taken_as_resolved": "57%"}, "Tauc gap": {"bar": "missed, with an error in a change of 23%, against a bar of 9% and 39% for predicting no change", "least_change_taken_as_resolved": "26%"}, "mean bond length": {"bar": "missed, with an error in a change of 2.7% among films, against a bar of 2% and 22% for predicting no change", "least_change_taken_as_resolved": "4%"}, "mean coordination number": {"bar": "missed, with an error in a change of 13% (15% among films), against a bar of 10% and 69% for predicting no change", "least_change_taken_as_resolved": "17%"}}}, "atoms_in_the_cell": {"Al": 32, "N": 20, "O": 36, "Sc": 5, "Y": 7}, "density_g_per_cm3": 3.667, "youngs_modulus_gpa": 172.592, "mean_coordination": 4.75, "mean_bond_length_angstrom": 1.97, "formation_energy_ev_per_atom": -2.641, "bulk_modulus_gpa": 136.219, "shear_modulus_gpa": 66.957, "failures": [], "structure_from_the_learned_potential": {"cubic_cell_side_angstrom": 10.541, "positions_angstrom": {"Al": [[4.476, 0.271, 0.018], [6.545, 1.266, 2.546], [1.797, 4.411, 5.964], [9.446, 3.322, 5.851], [1.077, 1.372, 4.647], [7.822, 0.631, 0.299], [0.33, 8.974, 5.274], [9.413, 2.426, 2.724], [7.65, 6.951, 2.359], [1.406, 6.988, 2.804], [6.618, 3.014, 6.722], [9.789, 6.251, 5.126], [5.212, 9.187, 2.183], [3.622, 10.358, 7.517], [5.024, 0.374, 4.551], [2.358, 9.624, 2.741], [9.89, 4.935, 2.245], [5.839, 2.806, 10.357], [7.271, 4.394, 1.38], [8.581, 2.637, 8.764], [0.216, 4.408, 8.02], [7.888, 8.104, 10.133], [10.366, 7.57, 8.061], [2.723, 2.812, 9.343], [10.039, 5.828, 10.135], [10.414, 2.777, 0.073], [7.194, 4.649, 4.113], [2.508, 5.526, 8.47], [4.801, 5.342, 5.962], [4.005, 3.303, 3.671], [2.063, 4.575, 1.401], [3.342, 8.448, 5.034]], "N": [[0.805, 6.094, 8.688], [9.683, 4.045, 9.522], [1.731, 8.249, 4.174], [4.069, 9.594, 3.686], [8.067, 6.319, 4.206], [8.461, 0.993, 2.043], [2.414, 2.944, 4.904], [8.93, 6.996, 9.151], [9.956, 7.704, 6.256], [0.567, 0.139, 5.955], [1.154, 0.503, 3.021], [8.345, 3.904, 2.832], [10.501, 4.759, 6.107], [5.94, 0.083, 1.186], [2.017, 3.706, 7.834], [0.295, 3.285, 1.787], [5.207, 4.695, 4.226], [4.679, 9.904, 8.93], [9.558, 2.172, 7.262], [2.974, 10.355, 0.967]], "O": [[2.629, 1.148, 8.086], [6.763, 0.148, 4.226], [6.715, 9.025, 6.953], [4.279, 2.104, 9.998], [3.514, 6.873, 9.12], [2.903, 4.508, 10.231], [8.648, 5.684, 1.091], [6.315, 7.253, 9.69], [7.889, 9.801, 9.674], [6.045, 5.997, 7.113], [6.263, 5.789, 1.959], [6.336, 4.511, 10.234], [0.674, 9.031, 8.848], [6.353, 8.07, 3.049], [9.275, 9.363, 4.284], [9.424, 1.419, 9.992], [7.706, 3.523, 5.418], [4.339, 0.681, 6.138], [4.322, 7.833, 1.385], [1.191, 8.403, 1.669], [5.047, 1.861, 3.605], [6.92, 1.305, 6.838], [9.944, 2.224, 4.466], [3.151, 3.298, 2.106], [3.244, 8.852, 6.745], [2.833, 5.905, 2.436], [4.969, 3.581, 6.724], [0.128, 5.965, 3.536], [1.417, 2.027, 10.203], [7.032, 1.757, 9.586], [7.447, 3.793, 8.016], [3.062, 5.601, 6.523], [0.66, 5.762, 1.054], [6.336, 2.821, 1.494], [8.376, 8.239, 1.325], [4.66, 7.202, 5.192]], "Sc": [[7.329, 5.673, 8.661], [6.58, 10.495, 8.262], [3.397, 2.401, 6.617], [4.761, 6.526, 3.261], [2.088, 1.61, 1.606]], "Y": [[9.828, 9.706, 2.269], [0.462, 0.625, 8.184], [5.004, 7.819, 7.747], [8.654, 0.662, 5.551], [2.297, 8.545, 10.289], [7.393, 8.271, 5.043], [4.756, 6.08, 0.214]]}}, "structure_relaxed_by_dft": {"cubic_cell_side_angstrom": 10.514, "positions_angstrom": {"Al": [[4.454, 0.277, 0.013], [6.536, 1.267, 2.541], [1.782, 4.406, 5.943], [9.41, 3.287, 5.85], [1.069, 1.369, 4.637], [7.794, 0.626, 0.299], [0.348, 8.942, 5.265], [9.393, 2.409, 2.729], [7.635, 6.927, 2.342], [1.4, 6.955, 2.775], [6.592, 3.022, 6.705], [9.752, 6.231, 5.118], [5.197, 9.179, 2.164], [3.569, 10.32, 7.498], [5.008, 0.37, 4.548], [2.35, 9.582, 2.731], [9.87, 4.916, 2.246], [5.814, 2.802, 10.338], [7.257, 4.38, 1.372], [8.556, 2.626, 8.748], [0.221, 4.429, 8.017], [7.865, 8.094, 10.094], [10.358, 7.555, 8.051], [2.706, 2.789, 9.307], [10.02, 5.833, 10.125], [10.383, 2.767, 0.087], [7.174, 4.639, 4.099], [2.515, 5.51, 8.44], [4.792, 5.338, 5.948], [4.001, 3.304, 3.665], [2.067, 4.557, 1.391], [3.332, 8.428, 5.021]], "N": [[0.822, 6.094, 8.691], [9.661, 4.039, 9.501], [1.731, 8.218, 4.148], [4.059, 9.564, 3.669], [8.044, 6.307, 4.183], [8.438, 0.989, 2.04], [2.404, 2.948, 4.879], [8.916, 6.986, 9.124], [9.946, 7.679, 6.248], [0.605, 0.13, 5.95], [1.144, 0.496, 3.011], [8.326, 3.887, 2.825], [10.454, 4.737, 6.114], [5.931, 0.09, 1.168], [2.003, 3.702, 7.803], [0.308, 3.277, 1.796], [5.196, 4.691, 4.215], [4.642, 9.87, 8.908], [9.487, 2.106, 7.239], [2.964, 10.327, 0.97]], "O": [[2.619, 1.162, 8.079], [6.744, 0.127, 4.212], [6.725, 9.037, 6.935], [4.261, 2.098, 9.971], [3.535, 6.836, 9.08], [2.893, 4.489, 10.2], [8.636, 5.669, 1.091], [6.306, 7.239, 9.664], [7.866, 9.785, 9.632], [6.051, 5.982, 7.085], [6.248, 5.765, 1.958], [6.321, 4.502, 10.203], [0.688, 9.013, 8.831], [6.329, 8.048, 3.015], [9.264, 9.331, 4.273], [9.39, 1.416, 9.991], [7.679, 3.529, 5.407], [4.293, 0.663, 6.121], [4.302, 7.825, 1.363], [1.195, 8.376, 1.651], [5.038, 1.857, 3.602], [6.846, 1.312, 6.796], [9.908, 2.2, 4.466], [3.163, 3.289, 2.095], [3.219, 8.808, 6.732], [2.843, 5.883, 2.427], [4.944, 3.59, 6.714], [0.127, 5.944, 3.537], [1.403, 2.018, 10.177], [7.008, 1.763, 9.558], [7.443, 3.79, 7.99], [3.055, 5.591, 6.493], [0.67, 5.748, 1.068], [6.318, 2.818, 1.496], [8.349, 8.219, 1.312], [4.678, 7.201, 5.19]], "Sc": [[7.329, 5.658, 8.645], [6.533, 10.502, 8.242], [3.379, 2.396, 6.594], [4.751, 6.532, 3.247], [2.095, 1.605, 1.606]], "Y": [[9.806, 9.677, 2.256], [0.452, 0.619, 8.177], [5.011, 7.807, 7.718], [8.614, 0.622, 5.563], [2.327, 8.506, 10.253], [7.338, 8.255, 5.012], [4.745, 6.061, 0.216]]}}, "run_times": ["melt and quench on the learned potential PET-MAD-S 1.6 (with VASP's single points, to correct its pressure), 6 runs (100 to 102 atoms): 2,816 to 7,094 s each on 4 vCPUs (AMD EPYC, Intel Xeon).", "r²SCAN+rVV10 relaxation in VASP, 6 runs (100 to 102 atoms): 302 to 825 s each on 16 vCPUs (AMD EPYC, Intel Xeon).", "r²SCAN response to a field in VASP, 4 runs (100 to 102 atoms): 666 to 1,658 s each on 16 vCPUs (AMD EPYC, Intel Xeon).", "r²SCAN+rVV10 force constants in VASP, 4 runs (100 to 102 atoms): 524 to 905 s each on 16 vCPUs (AMD EPYC, Intel Xeon).", "r²SCAN+rVV10 elastic constants in VASP, 6 runs (100 to 102 atoms): 597 to 1,675 s each on 16 vCPUs (AMD EPYC, Intel Xeon).", "HSE06 levels in VASP, 4 runs (100 to 102 atoms): 123 to 239 s each on 16 vCPUs (AMD EPYC, Intel Xeon).", "r²SCAN optical spectrum in VASP, 4 runs (100 to 102 atoms): 605 to 2,158 s each on 16 vCPUs (AMD EPYC, Intel Xeon)."]}